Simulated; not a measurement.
{"formula": "LaSc3Fe", "space_group": "Pm-3m", "property": "optical response and colour of a metal", "method": {"name": "r²SCAN", "program": "dft", "known_error": "In our tests on 21 metals, its reflectance near 633 nm missed the measured one by 4 percentage points in the median, but by 19 to 28 in copper, TiN and AuAl₂, and in an earlier test by 38 in VN."}, "notes": ["The spectrum is that of independent particles, without local fields or spin–orbit coupling. The free electrons' damping isn't calculated, but taken as 0.1 eV. The transitions between bands are smeared by 0.1 eV, and their lifetimes, which would smooth peaks and dips, are left out.", "A reflectance is a flat surface's at normal incidence, and the colour is that of its mirror reflection in daylight. They and ε are means over polarisations. The film is free-standing and has that mean ε, and the sunlight is AM1.5G. The sphere is far smaller than the wavelength, and a value for a range is a mean over photon energy. The dip is the lowest clear local minimum from 390 to 750 nm, and its place is only rough.", "The lowest plasmon is taken as the first energy at which ε₁ rises through zero with an ε₂ under 2, or under 5 if that zero is sharp. The strongest peak of energy loss can lie far higher. Over 8 eV ε₁ often grazes zero, so the plasmon can be many eV wide, and another zero could have counted. Its energy hasn't been tested against measurement.", "The remaining notes are on the crystal's structure and ground state.", "r²SCAN puts the magnetic metals Cr, Fe and Co too low in energy beside many of their compounds, so one that has been made can seem unstable, most of all where that element is among its competing phases.", "r²SCAN can give a metal moments that are too large, or that the real one lacks, and can choose the wrong order."], "caution": "Some of these results are doubtful; see the notes after them.", "values": {"unscreened_plasma_energy_of_free_electrons_eV": 2.86, "polarisation_of_plasmon_and_onset": "in the direction in which the crystal conducts best", "lowest_plasmon_eV": 12.19, "interband_onset_eV": null, "reflectance_percent": {"450 nm": 58, "550 nm": 58, "633 nm": 56, "650 nm": 55}, "permittivity_at_633_nm": {"ε1": 3.3, "ε2": 26}, "dip_in_reflectance": {"wavelength_nm": 420, "reflectance_percent": 53}, "interband_ε2": {"0.5 eV": 65, "0.75 eV": 26, "1 eV": 19, "1.25 eV": 19, "1.5 eV": 19, "2 eV": 25, "3 eV": 12, "5 eV": 6.0}, "colour_CIELAB": {"L*": 81, "a*": -2, "b*": 0, "C*": 2}, "sunlight_absorbed_by_an_opaque_piece_percent": 44, "daylight_through_a_10_nm_film_percent": 19, "width_of_hyperbolic_range_eV": null, "absorption_of_a_small_sphere_in_water_um2_per_um3": {"400 to 700 nm": 15, "700 to 1350 nm": 5.9}, "mean_interband_ε2_from_800_to_2500_nm": 25}, "structure": {"cell": {"a": 4.983}, "sites": [["La", "1a", 0, 0, 0], ["Sc", "3c", 0, 0.5, 0.5], ["Fe", "1b", 0.5, 0.5, 0.5]], "relaxed_in": "r²SCAN", "starting_structure": "a calculated one from the Alexandria database"}, "ground_state": {"method": "r²SCAN", "program": "dft", "energy_above_hull_meV_per_atom": 127, "magnetic_order": "antiferromagnetic"}, "notes_on_the_results": {"notes": ["The free electrons' plasma energy is 2.86 eV (3.0 at 41° from a, 3.0 at 41° from b and 2.6 along c). The plasmon is given for light polarised in the direction in which the crystal conducts best. That polarisation's ε₁ first rises through zero at 0.97 eV, but with an ε₂ of 19 that is too damped to count as a plasmon. The lowest zero that is sharp, or has little loss, is the plasmon at 12.19 eV.", "Up to 8 eV, the mean ε₂ of the transitions between bands has a local peak of 26 at 2.0 eV. For light polarised in the direction in which the crystal conducts best, the ε₂ of the transitions between bands is already over 1 at 0.3 eV, the lowest energy that is looked at, so no onset is given. A clear window, in which it stays under 1 just above the plasmon, is looked for only where the plasmon lies under 5 eV.", "The absorption of a small sphere of it in water has no strong, clear peak between 0.5 and 5 eV, but rises to 87 μm² per μm³ by 5 eV. The sphere's plasmon needs ε₁ near −3.5 and a small ε₂.", "From 0.97 eV to 1.03 eV, ε₁ is negative for one polarisation and positive for another. But to count as hyperbolic it has to be larger in size than ε₂ in both, and no such range is 0.05 eV wide. Within that stretch it comes nearest at 0.99 eV, where ε is −1.3 + 21i along c and 0.90 + 19i along a.", "These are the figures of the magnetic order that is given, and can change much with that order. The plasma energy and colour can be far off if the moments are false. Its magnetic order, with its orbitals, has less symmetry than the structure, and so adds to any difference between polarisations. Domains, or warmth, would average that part out. r²SCAN misplaces the f levels of La, so the transitions from or to them are unreliable.", "The order of its spins splits polarisations that the structure makes alike, so its contrast between polarisations and any hyperbolic range may owe something to that order, and aren't given as values."]}, "run_times": {"this_property": ["r²SCAN single point with independent-particle optics (10 atoms, 432 k-points, 195 bands, k·p interpolation between the k-points, spin-polarised): 1.7 min on 16 vCPUs (AMD EPYC)."]}}